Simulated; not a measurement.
{"formula": "La2Ni2O5", "space_group": "C2/c", "property": "altermagnetism and spin splitting", "method": {"name": "r²SCAN+U (U = 2.4 eV on Ni)", "program": "dft", "known_error": "Its classing of a given order agreed with a second analysis for all 137 antiferromagnets in our tests, and r²SCAN overstated the largest splitting by 40% in the one metal that we set against photoemission (Yang et al., arXiv:2405.12575)."}, "notes": ["A mean splitting is over a k-mesh with points where symmetry allows no splitting, which in our tests made it typically 5% too low, and can hide most of a small one.", "The search can miss an order that alternates from cell to cell, which would be no altermagnet. In our tests on 166 altermagnets that such a search had put below all other sorts of order, a missed one cut that lead by over 25% in a quarter of them, and lay below the altermagnet in two.", "The remaining notes are on the crystal's structure and ground state.", "In our tests on oxides of divalent Mn or Ni, the gap in r²SCAN with a U was mostly too narrow, by up to 1.8 eV.", "r²SCAN+U can choose the wrong magnetic order, or give one to a crystal that really has none."], "caution": "The crystal's structure or ground state is in some doubt; see the notes after the results.", "values": {"is_altermagnet": true, "largest_spin_moment_within_a_sphere_μB": 1.62, "wave_type": "d", "mean_splitting_in_the_top_1_eV_of_filled_states_eV": 0.023, "mean_splitting_in_the_bottom_1_eV_of_empty_states_eV": 0.032, "largest_splitting_in_those_filled_states_eV": 0.139, "is_clearly_below_other_sorts_of_order": true, "best_other_order_less_best_altermagnet_meV_per_magnetic_atom": 9.9}, "structure": {"cell": {"a": 7.843, "b": 7.814, "c": 7.506, "beta": 94.43}, "sites": [["La", "8f", 0.2484, 0.2382, 0.2493], ["Ni", "4a", 0, 0, 0], ["Ni", "4b", 0, 0.5, 0], ["O", "4e", 0, 0.5581, 0.25], ["O", "8f", 0.0314, 0.2327, 0.456], ["O", "8f", 0.2318, 0.0361, 0.9754]], "relaxed_in": "r²SCAN+U (U = 2.4 eV on Ni)", "starting_structure": "a calculated one from the Materials Project"}, "ground_state": {"method": "r²SCAN+U", "program": "dft", "energy_above_hull_meV_per_atom": 92, "magnetic_order": "antiferromagnetic"}, "notes_on_the_results": {"notes": ["In the calculated order, spins are opposed in all of the Ni2–Ni2 pairs at 3.75 Å. An element's sites are numbered as they come in the structure. The real crystal's pattern can be another.", "It is an altermagnet, of d-wave type. No translation or inversion takes one spin's atoms to the other's, but a twofold rotation does. So the two spins' bands are split, with a sign that changes across two surfaces through Γ. Of the orders that were searched, the best that isn't an altermagnet lies 9.9 meV per Ni higher. That compares the best order of each sort on the structure and k-points of the search's rougher runs, and so leaves out what each gains by relaxing. Some planes of its magnetic atoms lie 5.5 Å apart, and with the spins reversed in every other period across those it would be no altermagnet. With no atom moved, that order lies 11 meV per Ni higher. The energy that is given for the best other order counts that one too.", "The splittings leave out spin–orbit coupling, and are between each band and the same band of the other spin at its k-point. The largest splitting found in the top 1 eV of the filled states is 0.14 eV, between −1.12 and −0.98 eV from the valence top, at a point near k = (0.5, 0.25, 0). Bands are paired in order of energy, which understates a splitting where they cross. Here k is in the reciprocal axes of the conventional cell.", "The remaining notes are on the crystal's structure and ground state.", "Another structure of this formula, one from the Materials Project in space group Ima2, lies 15 meV per atom below the crystal."]}, "run_times": {"this_property": ["r²SCAN+U single point, 2 runs (spin-polarised): 16 s (18 atoms, 48 k-points) and 65 s (36 atoms, 24 k-points) on 16 vCPUs (AMD EPYC)."]}}